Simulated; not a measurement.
{"formula": "Ag2ZnGeTe4", "space_group": "I-42m", "property": "electric field gradients and quadrupole couplings", "method": {"name": "r²SCAN+rVV10", "program": "dft", "known_error": "In our tests on 74 crystals, 83 quadrupole couplings of various elements lay typically 10% from the measured ones, and within 25% four times in five, though small ones can be far off."}, "notes": ["The gradients are for atoms at rest. Vzz is the tensor's principal value of largest size. A coupling is the size of eQVzz/h, for the isotope's tabulated quadrupole moment Q (Stone, IAEA, INDC(NDS)-0833, 2021).", "Spin–orbit coupling is left out, which can move the gradients at and beside Te. In our tests it moved some heavy elements' by next to nothing, and Bi's in Bi₂Se₃ by over half.", "The remaining notes are on the crystal's structure and ground state.", "r²SCAN+rVV10 puts Cu's and Ag's filled d levels too high, so such a compound's gap is typically 0.6 to 1.1 eV too narrow, and can close."], "caution": "Some of these results are doubtful; see the notes after them.", "structure": {"cell": {"a": 6.111, "c": 12.88}, "sites": [["Ag", "4d", 0, 0.5, 0.25], ["Zn", "2a", 0, 0, 0], ["Ge", "2b", 0, 0, 0.5], ["Te", "8i", 0.2467, 0.2467, 0.3809]], "relaxed_in": "r²SCAN+rVV10", "starting_structure": "a guess, made by putting other elements into a known structure and scaling its cell"}, "values": {"sites": {"Ag": {"Vzz_1e21_V_per_m2": -3.64, "asymmetry": 0.0}, "Zn": {"Vzz_1e21_V_per_m2": 1.44, "asymmetry": 0.0, "Vzz_axis": "along c", "isotope": "67Zn", "quadrupole_coupling_size_MHz": 4.25, "highest_NQR_line_MHz": 1.27}, "Ge": {"Vzz_1e21_V_per_m2": 0.73, "asymmetry": 0.0, "isotope": "73Ge", "quadrupole_coupling_size_MHz": 3.48, "highest_NQR_line_MHz": 0.58}, "Te": {"Vzz_1e21_V_per_m2": 47.5, "asymmetry": 0.53}}}, "ground_state": {"method": "r²SCAN+rVV10", "program": "dft", "energy_above_hull_meV_per_atom": 30, "magnetic_order": "none"}, "notes_on_the_results": {"notes": ["At Ag, Ge and Te, a coarser mesh of k-points may change the gradient by up to a quarter, or by 0.04 × 10²¹ V/m² where it is small.", "The remaining notes are on the crystal's structure and ground state.", "Another structure of this formula, one built by analogy with a form of Ag₂ZnGeS₄, in space group I-4, lies 30 meV per atom below the crystal."]}, "run_times": {"this_property": ["r²SCAN+rVV10 single point with electric field gradients, 2 runs (8 atoms): 20 s (864 k-points) and 35 s (2,025 k-points) on 16 vCPUs (AMD EPYC)."]}}